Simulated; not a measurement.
{"formula": "La3BiO6", "space_group": "R-3", "property": "electric field gradients and quadrupole couplings", "method": {"name": "r²SCAN", "program": "dft", "known_error": "In our tests on 74 crystals, 83 quadrupole couplings of various elements lay typically 10% from the measured ones, and within 25% four times in five, though small ones can be far off."}, "notes": ["The gradients are for atoms at rest. Vzz is the tensor's principal value of largest size. A coupling is the size of eQVzz/h, for the isotope's tabulated quadrupole moment Q (Stone, IAEA, INDC(NDS)-0833, 2021, and for Bi arXiv:2503.19488). A site's number counts its element's sites in the structure's order. The gradients are calculated with harder PAW data than usual, which can change the gradients at elements other than Bi by about a tenth.", "Spin–orbit coupling is left out, which can move the gradients at and beside Bi. In our tests it moved some heavy elements' by next to nothing, and Bi's in Bi₂Se₃ by over half.", "The remaining notes are on the crystal's structure and ground state.", "With spin–orbit coupling a gap in r²SCAN is usually too narrow, so it needn't be nearer the real one than the gap without."], "structure": {"cell": {"a": 10.253, "c": 11.95}, "sites": [["La", "18f", 0.0389, 0.2656, 0.2087], ["Bi", "3a", 0, 0, 0], ["Bi", "3b", 0, 0, 0.5], ["O", "18f", 0.028, 0.1879, 0.8713], ["O", "18f", 0.0287, 0.2192, 0.4045]], "relaxed_in": "r²SCAN", "starting_structure": "a calculated one from the Alexandria database"}, "values": {"sites": {"La": {"Vzz_1e21_V_per_m2": -13.8, "asymmetry": 0.43, "isotope": "139La", "quadrupole_coupling_size_MHz": 68.5, "highest_NQR_line_MHz": 14.4}, "Bi1": {"Vzz_1e21_V_per_m2": -7.02, "asymmetry": 0.0, "Vzz_axis": "along c", "isotope": "209Bi", "quadrupole_coupling_size_MHz": 71.6, "highest_NQR_line_MHz": 11.9}, "Bi2": {"Vzz_1e21_V_per_m2": 9.88, "asymmetry": 0.0, "Vzz_axis": "along c", "isotope": "209Bi", "quadrupole_coupling_size_MHz": 101, "highest_NQR_line_MHz": 16.8}, "O1": {"Vzz_1e21_V_per_m2": 2.86, "asymmetry": 0.13, "isotope": "17O", "quadrupole_coupling_size_MHz": 1.77, "highest_NQR_line_MHz": 0.53}, "O2": {"Vzz_1e21_V_per_m2": 3.26, "asymmetry": 0.09, "isotope": "17O", "quadrupole_coupling_size_MHz": 2.02, "highest_NQR_line_MHz": 0.604}}}, "ground_state": {"method": "r²SCAN", "program": "dft", "energy_above_hull_meV_per_atom": 56, "magnetic_order": "none"}, "notes_on_the_results": {"notes": ["By Löwdin's projections, Bi1's p orbital along the axis of Vzz holds 0.55 electrons, and the two across it 0.55 each on average; Bi2's p orbital along the axis of Vzz holds 0.54 electrons, and the two across it 0.54 each on average. These counts move charge from anions to cations, so they compare only between sites with like neighbours, and to about 0.03 electron. In our tests an imbalance of under 0.2 electron followed the gradient poorly.", "The remaining notes are on the crystal's structure and ground state.", "Without spin–orbit coupling, a wide gap in r²SCAN of an oxide of Bi is typically within about 10% of the measured edge of absorption."]}, "run_times": {"this_property": ["r²SCAN single point with electric field gradients (20 atoms, 112 k-points, 800 eV cutoff): 14 s on 16 vCPUs (AMD EPYC).", "r²SCAN single point (20 atoms, 112 k-points): 10 s on 16 vCPUs (AMD EPYC).", "Together these used 6.4 vCPU-minutes."]}}